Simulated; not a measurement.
{"formula": "Ba2IrPtSn4", "space_group": "Amm2", "property": "optical response and colour of a metal", "method": {"name": "r²SCAN", "program": "dft", "known_error": "In our tests on 21 metals, its reflectance near 633 nm missed the measured one by 4 percentage points in the median, but by 19 to 28 in copper, TiN and AuAl₂, and in an earlier test by 38 in VN."}, "notes": ["The spectrum is that of independent particles, without local fields or spin–orbit coupling. The free electrons' damping isn't calculated, but taken as 0.1 eV. The transitions between bands are smeared by 0.1 eV, and their lifetimes, which would smooth peaks and dips, are left out.", "A reflectance is a flat surface's at normal incidence, and the colour is that of its mirror reflection in daylight. They and ε are means over polarisations. The film is free-standing and has that mean ε, and the sunlight is AM1.5G. The sphere is far smaller than the wavelength, and a value for a range is a mean over photon energy.", "The lowest plasmon is taken as the first energy at which ε₁ rises through zero with an ε₂ under 2, or under 5 if that zero is sharp. The strongest peak of energy loss can lie far higher. Over 8 eV ε₁ often grazes zero, so the plasmon can be many eV wide, and another zero could have counted. Its energy hasn't been tested against measurement."], "values": {"unscreened_plasma_energy_of_free_electrons_eV": 4.07, "least_unscreened_plasma_energy_over_polarisations_eV": 3.1, "polarisation_of_plasmon_and_onset": "along a", "lowest_plasmon_eV": 11.9, "interband_onset_eV": null, "reflectance_percent": {"450 nm": 40, "550 nm": 40, "633 nm": 43, "650 nm": 43}, "permittivity_at_633_nm": {"ε1": 2.4, "ε2": 13}, "interband_ε2": {"0.5 eV": 37, "0.75 eV": 29, "1 eV": 18, "1.25 eV": 13, "1.5 eV": 11, "2 eV": 12, "3 eV": 12, "5 eV": 7.7}, "colour_CIELAB": {"L*": 70, "a*": 2, "b*": 1, "C*": 2}, "sunlight_absorbed_by_an_opaque_piece_percent": 50, "daylight_through_a_10_nm_film_percent": 36, "width_of_hyperbolic_range_eV": 0.0, "absorption_of_a_small_sphere_in_water_um2_per_um3": {"400 to 700 nm": 17, "700 to 1350 nm": 9.6}, "mean_interband_ε2_from_800_to_2500_nm": 21}, "structure": {"cell": {"a": 7.719, "b": 4.411, "c": 12.752}, "sites": [["Ba", "2a", 0, 0, 0], ["Ba", "2b", 0.5, 0, 0.1076], ["Ir", "2a", 0, 0, 0.2697], ["Pt", "2b", 0.5, 0, 0.8361], ["Sn", "4c", 0.1958, 0, 0.7195], ["Sn", "4c", 0.298, 0, 0.3877]], "relaxed_in": "r²SCAN", "starting_structure": "a calculated one from the Open Quantum Materials Database"}, "ground_state": {"method": "r²SCAN", "program": "dft", "energy_above_hull_meV_per_atom": 7, "magnetic_order": "none"}, "notes_on_the_results": {"notes": ["The free electrons' plasma energy is 4.07 eV (4.5 along a, 4.4 along b and 3.1 along c). The plasmon is given for light polarised along a, where the crystal conducts best. That polarisation's ε₁ first rises through zero at 1.49 eV, but with an ε₂ of 11 that is too damped to count as a plasmon. The lowest zero that is sharp, or has little loss, is the plasmon at 11.90 eV.", "For light polarised along a, the ε₂ of the transitions between bands is already over 1 at 0.3 eV, the lowest energy that is looked at, so no onset is given. A clear window, in which it stays under 1 just above the plasmon, is looked for only where the plasmon lies under 5 eV.", "At 633 nm, depending on the polarisation, it reflects 43% along a, 46% along b and 40% along c, a contrast of 5 points by the unrounded values.", "The absorption of a small sphere of it in water has no strong, clear peak between 0.5 and 5 eV, but rises to 62 μm² per μm³ by 5 eV. The sphere's plasmon needs ε₁ near −3.5 and a small ε₂.", "From 3.15 eV to 5.30 eV, ε₁ is negative for one polarisation and positive for another, and that is the widest of several such stretches. But to count as hyperbolic it has to be larger in size than ε₂ in both, and no such range is 0.05 eV wide. Within that stretch it comes nearest at 4.95 eV, where ε is −2.3 + 7.0i along a, −1.6 + 7.6i along b and 3.0 + 8.7i along c."]}, "run_times": {"this_property": ["r²SCAN single point with independent-particle optics (8 atoms, 300 k-points, 80 empty bands, k·p interpolation between the k-points): 70 min on 4 vCPUs (AMD EPYC)."]}}